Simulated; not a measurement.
{"formula": "Cu3O2(BO3)", "space_group": "P2_1/c", "property": "band gap", "method": {"name": "HSE06, without phonons or spin–orbit coupling", "program": "dft", "known_error": "In our tests on nine magnetic oxides of copper, HSE06's gap was always wider than the measured one, by 1.4 eV on average."}, "notes": ["HSE06 can hold up moments and open a false gap in a compound of more than divalent copper that is really a metal.", "Coordinates of k are in the reciprocal axes of the conventional cell.", "The remaining notes are on the crystal's structure and ground state.", "r²SCAN can choose the wrong magnetic order, or give one to a crystal that really has none."], "caution": "The crystal's structure or ground state is in some doubt; see the notes after the results.", "values": {"band_gap_eV": 1.23, "gap_type": "indirect", "valence_top_at": "Γ", "conduction_bottom_at": "zone-boundary point k = (0.5, 0, −0.5)", "least_direct_gap_eV": 1.36, "least_direct_gap_at": "Γ", "sizes_of_the_largest_moments_within_atomic_spheres_μB": {"Cu": 0.78, "O": 0.2}}, "structure": {"cell": {"a": 3.238, "b": 11.666, "c": 9.705, "beta": 101.54}, "sites": [["Cu", "2a", 0, 0, 0], ["Cu", "2d", 0.5, 0, 0.5], ["Cu", "4e", -0.0069, 0.2192, 0.4934], ["Cu", "4e", 0.509, 0.6157, 0.262], ["B", "4e", 0.4797, 0.6371, 0.7442], ["O", "4e", -0.1156, 0.0767, 0.3947], ["O", "4e", 0.0459, 0.1439, 0.0909], ["O", "4e", 0.475, 0.7388, 0.6716], ["O", "4e", 0.4325, 0.537, 0.6669], ["O", "4e", 0.4712, 0.1385, 0.6131]], "relaxed_in": "r²SCAN", "starting_structure": "a calculated one from the Materials Project"}, "ground_state": {"method": "r²SCAN", "program": "dft", "energy_above_hull_meV_per_atom": 28, "band_gap_eV": 0.1, "magnetic_order": "antiferromagnetic"}, "notes_on_the_results": {"notes": ["The remaining notes are on the crystal's structure and ground state.", "The crystal's relaxation moved far from the starting structure."]}, "run_times": {"this_property": ["HSE06 single point with band energies, 2 runs (36 atoms, 28 k-points, spin-polarised): 2.0 min (bands at 9 k-points) and 2.1 min (bands at 5 k-points) on 32 vCPUs (AMD EPYC)."]}}